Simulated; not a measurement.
{"formula": "BaAu11In", "space_group": "C2/m", "property": "Bader charges", "method": {"name": "r²SCAN, with Bader's analysis of the density", "program": "our DFT code", "known_error": "In our tests on over 100 crystals, our DFT code's and VASP's mean charges of an element differed by 0.01 e in the median, and by about 0.3 e at most, in perchlorates, where our DFT code's match a calculation with all the electrons."}, "notes": ["Sites are numbered by element in the order of the structure's list, and are given only where an element's atoms differ by 0.05 e or more.", "A Bader charge is not an oxidation state: in a salt it's usually smaller, and in an alloy it also counts how the atoms share the space.", "Our own script averages the atoms' charges, and gives any maximum of the density on a bond between two like atoms of a non-metal or metalloid to those atoms.", "Electrons between the atoms, as in an electride, count as an atom's unless the density has a maximum there.", "The values leave out spin–orbit coupling."], "structure": {"cell": {"a": 5.599, "b": 12.821, "c": 7.729, "beta": 109.55}, "sites": [["Ba", "2a", 0, 0, 0], ["Au", "2c", 0, 0, 0.5], ["Au", "4e", 0.25, 0.25, 0], ["Au", "8j", 0.0988, 0.3897, 0.2222], ["Au", "8j", 0.1529, 0.1793, 0.3456], ["In", "2d", 0, 0.5, 0.5]], "relaxed_in": "r²SCAN", "starting_structure": "a calculated one from the Alexandria database"}, "values": {"mean_charges_e": {"Ba": 1.41, "Au": -0.21, "In": 0.9}, "charges_of_unlike_sites_e": {"Au1": -0.26, "Au2": -0.14, "Au3": -0.26, "Au4": -0.19}, "mean_basin_volumes_Å3": {"Ba": 23.7, "Au": 20.2, "In": 15.5}}, "ground_state": {"method": "r²SCAN", "program": "our DFT code", "energy_above_hull_meV_per_atom": 21, "magnetic_order": "none"}, "run_times": {"this_property": ["Our DFT code, r²SCAN single point with Bader charges (13 atoms, 360 k-points): 15 s on 16 vCPUs (AMD EPYC)."]}}